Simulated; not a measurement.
{"formula": "FeC2O4·2H2O", "space_group": "C2/c", "property": "effective masses", "method": {"name": "r²SCAN+U+rVV10 without spin–orbit coupling or phonons, as the bare bands' conductivity masses, averaged over each edge's carriers at 300 K", "program": "The DFT code and BoltzTraP2 26.3.1"}, "notes": ["A carrier's mass is the harmonic mean over directions.", "The distance to the next band is the least at one k-point, among the states within 0.1 eV of the edge.", "The masses are averaged over magnetic domains.", "The moments are held in their order, which a real crystal may have lost at 300 K. Another order, even of nearly the same energy, can halve or double a heavy mass.", "Values are capped at 50 mₑ. A heavier mass is only rough, and the interpolation's noise can make it far too light.", "These masses can depend strongly on the U, and with the same U two codes differed by a quarter in one of our tests. Real carriers in such a crystal may hop as small polarons, which are left out.", "The remaining notes are on the crystal's structure and ground state.", "In our tests on oxides, the gap in r²SCAN with a U missed measured ones by 0.5 eV on average, and was about as often too wide as too narrow.", "r²SCAN+U+rVV10 can choose the wrong magnetic order, or give one to a crystal that really has none."], "caution": "Some of these results are doubtful; see the notes after them.", "structure": {"cell": {"a": 11.026, "b": 5.555, "c": 9.374, "beta": 124.17}, "sites": [["Fe", "4e", 0, 0.0571, 0.25], ["H", "8f", 0.1729, 0.1575, 0.1445], ["H", "8f", 0.2731, -0.123, 0.8472], ["C", "8f", 0.051, 0.4418, 0.8499], ["O", "8f", 0.0878, 0.3568, 0.4232], ["O", "8f", 0.0882, 0.24, 0.9217], ["O", "8f", 0.1891, 0.0576, 0.2396]], "relaxed_in": "r²SCAN+U+rVV10 (U = 2.5 eV on Fe)", "starting_structure": "a measured one from the Crystallography Open Database"}, "values": {"electron_mass_mₑ": 3.5, "electron_masses_by_direction_mₑ": {"at 6° from [101]": 2.7, "along b": 3.9, "at 5° from [10−1]": 4.5}, "electron_density_of_states_mass_mₑ": 3.1, "effective_density_of_conduction_states_at_300_K_per_cm3": 1.4e+20, "distance_to_the_next_conduction_band_of_its_spin_eV": 0.06, "hole_mass_mₑ": "over 50", "hole_masses_by_direction_mₑ": {"at 3° from c": "over 50", "along b": "over 50", "at 3° from the normal to the bc plane": "over 50"}, "hole_density_of_states_mass_mₑ": 31, "effective_density_of_valence_states_at_300_K_per_cm3": 4.4e+21, "distance_to_the_next_valence_band_of_its_spin_eV": 0.0}, "ground_state": {"method": "r²SCAN+U+rVV10", "program": "dft", "energy_above_hull_meV_per_atom": 41, "magnetic_order": "antiferromagnetic"}, "notes_on_the_results": {"notes": ["Holes: 170 mₑ at 3° from c, 340 along b and 1200 at 3° from the normal to the bc plane, with a harmonic mean of 310. Their density-of-states mass, with all bands and valleys, is 31.4 mₑ. At the edge's own wavevector, the next band of its spin lies 0.03 eV lower. Among the states within 0.1 eV of the edge, that vertical distance falls to zero.", "The magnetic cell is twice as large as the crystal's primitive cell. That folds the bands, so the next band can be the same one, brought from another wavevector.", "The remaining notes are on the crystal's structure and ground state.", "Its volume ends 8% smaller and its cell's a ends 9% shorter than in the measured structure from which it began. The calculation leaves out thermal and zero-point expansion."], "on_the_method": {"known_error": "We have no test on magnets or on bands as narrow as its electrons' and holes', whose masses depend strongly on the functional and the U, and whose real carriers often hop as small polarons."}}, "run_times": {"this_property": ["r²SCAN+U+rVV10 single point with band energies, 6 runs (52 atoms, 96 k-points, spin-polarised): from 36 s (bands at 1 k-point) to 2.7 min (bands at 290 k-points) on 16 vCPUs (AMD EPYC), summing to 10 min.", "BoltzTraP2, band interpolation and Boltzmann transport (52 atoms, 12 bands, 353 irreducible k-points): 7 s on 4 vCPUs (AMD EPYC).", "Together these used 2.7 vCPU-hours."]}}